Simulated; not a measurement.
{"formula": "Fe2VGa", "space_group": "Fm-3m", "property": "vacancy", "of": {"defect": "Fe vacancy", "charge": 0}, "method": {"name": "r²SCAN supercell, relaxed in a fixed cell", "program": "dft", "known_error": "In 25 pure metals the vacancy's energy was 0.3 eV from the measured one on average and up to 1.1 eV off; no alloy or metallic compound was checked, and of magnetic compounds only two oxides, whose O vacancies were 0.3 and 0.9 eV too high."}, "notes": ["It is in an antiferromagnetic supercell of 64 atoms that repeats every 10.0 Å.", "In the compound the chemical potential of Fe is at most its element's, and wherever it is lower, the vacancy costs less by as much.", "The remaining notes are on the crystal's structure and ground state.", "r²SCAN puts the magnetic metals Cr, Fe and Co too low in energy beside many of their compounds, so one that has been made can seem unstable, most of all where that element is among its competing phases.", "r²SCAN can give a metal moments that are too large, or that the real one lacks, and can choose the wrong order."], "caution": "The crystal's structure or ground state is in some doubt; see the notes after the results.", "structure": {"cell": {"a": 5.794}, "sites": [["Fe", "8c", 0.25, 0.25, 0.25], ["V", "4a", 0, 0, 0], ["Ga", "4b", 0.5, 0.5, 0.5]], "relaxed_in": "r²SCAN", "starting_structure": "a calculated one from the Materials Project"}, "values": {"formation_energy_with_its_atom_put_in_its_element_eV": 1.08, "the_same_with_no_atom_moved_eV": 1.27, "element_as": "ferromagnetic bcc Fe (space group Im-3m)", "change_of_net_moment_muB": 2.2}, "ground_state": {"method": "r²SCAN", "program": "dft", "energy_above_hull_meV_per_atom": 16, "magnetic_order": "antiferromagnetic"}, "notes_on_the_results": {"notes": ["Relaxing moves the nearest atoms: 4 V by 0.03 Å inwards on average; 4 Ga by 0.10 Å inwards on average; 6 Fe by 0.03 Å outwards on average.", "A learned potential (PET-OMat) gave DFT its first guess, and found no other low minimum by pushing the atoms around this vacancy.", "The remaining notes are on the crystal's structure and ground state.", "In its magnetic order, a distortion strains the crystal by up to 0.8%, which is averaged out in the structure that is given."]}, "run_times": {"this_property": ["The learned potential PET-OMat, relaxations of a supercell with a vacancy (63 atoms, 1 defect position): 30 s on 16 vCPUs (AMD EPYC).", "r²SCAN relaxation in a fixed cell, 2 runs (3×3×3 k-mesh, spin-polarised, 4 steps): 7.1 min (63 atoms) and 16 min (64 atoms) on 16 vCPUs (AMD EPYC).", "r²SCAN single point, 3 runs (spin-polarised): from 49 s (8 atoms, 1,536 k-points) to 19 min (63 atoms, 192 k-points) on 16 vCPUs (AMD EPYC), summing to 27 min.", "r²SCAN single point (8 atoms, 216 k-points, spin-polarised): 47 s on 4 vCPUs (AMD EPYC).", "Together these used 14 vCPU-hours.", "Its runs, timed or not, include those on the perfect crystal, but not any shared ones behind its element's energy."]}}